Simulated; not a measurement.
{"formula": "C9H3Cl4NO2", "space_group": "P2_12_12_1", "property": "electric field gradients and quadrupole couplings", "method": {"name": "r²SCAN+rVV10", "program": "dft", "known_error": "In our tests on 74 crystals, 83 quadrupole couplings of various elements lay typically 10% from the measured ones, and within 25% four times in five, though small ones can be far off."}, "notes": ["The gradients are for atoms at rest. Vzz is the tensor's principal value of largest size. A coupling is the size of eQVzz/h, for the isotope's tabulated quadrupole moment Q (Stone, IAEA, INDC(NDS)-0833, 2021). A site's number counts its element's sites in the structure's order.", "Our tests had no ²H, and no ¹⁴N in a molecule. Where water or a CH₃, NH₃ or NH₄ group turns, a measured coupling is an average, and can be far smaller.", "The remaining notes are on the crystal's structure and ground state.", "In a crystal of molecules, the gap in r²SCAN+rVV10 was typically 35 to 45% narrower than by G₀W₀ in our tests."], "values": {"sites": {"C1": {"Vzz_1e21_V_per_m2": 4.11, "asymmetry": 0.3}, "C2": {"Vzz_1e21_V_per_m2": 2.28, "asymmetry": 0.59}, "C3": {"Vzz_1e21_V_per_m2": 4.08, "asymmetry": 0.62}, "C4": {"Vzz_1e21_V_per_m2": 2.16, "asymmetry": 0.35}, "C5": {"Vzz_1e21_V_per_m2": -3.35, "asymmetry": 0.7}, "C6": {"Vzz_1e21_V_per_m2": 4.07, "asymmetry": 0.18}, "C7": {"Vzz_1e21_V_per_m2": -3.25, "asymmetry": 0.7}, "C8": {"Vzz_1e21_V_per_m2": 3.91, "asymmetry": 0.1}, "C9": {"Vzz_1e21_V_per_m2": 4.27, "asymmetry": 0.3}, "H1": {"Vzz_1e21_V_per_m2": 2.67, "asymmetry": 0.06, "isotope": "2H", "quadrupole_coupling_size_MHz": 0.184, "highest_NQR_line_MHz": 0.141}, "H2": {"Vzz_1e21_V_per_m2": 2.85, "asymmetry": 0.04, "isotope": "2H", "quadrupole_coupling_size_MHz": 0.197, "highest_NQR_line_MHz": 0.15}, "H3": {"Vzz_1e21_V_per_m2": 2.83, "asymmetry": 0.03, "isotope": "2H", "quadrupole_coupling_size_MHz": 0.195, "highest_NQR_line_MHz": 0.148}, "O1": {"Vzz_1e21_V_per_m2": -18.1, "asymmetry": 0.4, "isotope": "17O", "quadrupole_coupling_size_MHz": 11.2, "highest_NQR_line_MHz": 3.27}, "O2": {"Vzz_1e21_V_per_m2": -18.1, "asymmetry": 0.42, "isotope": "17O", "quadrupole_coupling_size_MHz": 11.2, "highest_NQR_line_MHz": 3.25}, "N": {"Vzz_1e21_V_per_m2": -10.6, "asymmetry": 0.37, "isotope": "14N", "quadrupole_coupling_size_MHz": 5.23, "highest_NQR_line_MHz": 4.41}, "Cl1": {"Vzz_1e21_V_per_m2": 39.8, "asymmetry": 0.05, "Vzz_axis": "towards a neighbouring C", "isotope": "35Cl", "quadrupole_coupling_size_MHz": 78.7, "highest_NQR_line_MHz": 39.4}, "Cl2": {"Vzz_1e21_V_per_m2": 38.5, "asymmetry": 0.01, "Vzz_axis": "towards a neighbouring C", "isotope": "35Cl", "quadrupole_coupling_size_MHz": 76.0, "highest_NQR_line_MHz": 38.0}, "Cl3": {"Vzz_1e21_V_per_m2": 39.6, "asymmetry": 0.04, "Vzz_axis": "towards a neighbouring C", "isotope": "35Cl", "quadrupole_coupling_size_MHz": 78.3, "highest_NQR_line_MHz": 39.2}, "Cl4": {"Vzz_1e21_V_per_m2": 38.6, "asymmetry": 0.02, "Vzz_axis": "towards a neighbouring C", "isotope": "35Cl", "quadrupole_coupling_size_MHz": 76.2, "highest_NQR_line_MHz": 38.1}}}, "structure": {"cell": {"a": 7.483, "b": 10.025, "c": 14.122}, "sites": [["C", "4a", 0.044, 0.0443, 0.1792], ["C", "4a", 0.0572, 0.0855, 0.2793], ["C", "4a", 0.0783, 0.165, 0.4632], ["C", "4a", 0.088, 0.6389, 0.1707], ["C", "4a", 0.1165, 0.606, 0.3754], ["C", "4a", 0.2195, 0.0705, 0.3268], ["C", "4a", 0.2115, 0.4062, 0.8165], ["C", "4a", 0.2303, 0.112, 0.4199], ["C", "4a", 0.2325, 0.3481, 0.715], ["H", "4a", 0.0855, 0.1989, 0.536], ["H", "4a", 0.1474, 0.8957, 0.9602], ["H", "4a", 0.1674, 0.9719, 0.7897], ["O", "4a", 0.1042, 0.3032, 0.6748], ["O", "4a", 0.1511, 0.9733, 0.1404], ["N", "4a", 0.0785, 0.6772, 0.0804], ["Cl", "4a", 0.0274, 0.3327, 0.8737], ["Cl", "4a", 0.0628, 0.7802, 0.3851], ["Cl", "4a", 0.1404, 0.5341, 0.4879], ["Cl", "4a", 0.1713, 0.5806, 0.7959]], "relaxed_in": "r²SCAN+rVV10", "starting_structure": "a measured one from the Crystallography Open Database"}, "ground_state": {"method": "r²SCAN+rVV10", "program": "dft", "energy_above_hull_meV_per_atom": 280, "magnetic_order": "none"}, "notes_on_the_results": {"notes": ["By Löwdin's projections, Cl1's p orbital along the axis of Vzz holds 1.23 electrons, and the two across it 1.94 each on average; Cl3's p orbital along the axis of Vzz holds 1.23 electrons, and the two across it 1.94 each on average; Cl4's p orbital along the axis of Vzz holds 1.23 electrons, and the two across it 1.93 each on average. These counts move charge from anions to cations, so they compare only between sites with like neighbours, and to about 0.03 electron. In our tests such counts followed large changes of a gradient, but not always those of about 10%."]}, "run_times": {"this_property": ["r²SCAN+rVV10 single point with electric field gradients (76 atoms, 36 k-points): 82 s on 16 vCPUs (Intel Xeon).", "r²SCAN+rVV10 single point (76 atoms, 36 k-points): 2.0 min on 16 vCPUs (Intel Xeon).", "Together these used 54 vCPU-minutes."]}}